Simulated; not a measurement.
{"formula": "PtSbTe", "space_group": "Pmn2_1", "property": "electric field gradients and quadrupole couplings", "method": {"name": "r²SCAN+rVV10", "program": "dft", "known_error": "These runs use's own PAW data, which differ from the ground state's."}, "notes": ["The gradients are for atoms at rest. Vzz is the tensor's principal value of largest size. A coupling is the size of eQVzz/h, for the isotope's tabulated quadrupole moment Q (Stone, IAEA, INDC(NDS)-0833, 2021).", "Spin–orbit coupling is left out, which can move the gradients at and beside Pt, Sb and Te. In our tests it moved some heavy elements' by next to nothing, and Bi's in Bi₂Se₃ by over half.", "We haven't compared a gradient at Pt with measurement, so the known error doesn't cover it."], "caution": "Some of these results are doubtful; see the notes after them.", "structure": {"cell": {"a": 4.159, "b": 5.464, "c": 6.536}, "sites": [["Pt", "2a", 0, 0.2373, 0], ["Sb", "2a", 0, 0.0308, 0.3692], ["Te", "2a", 0, 0.4639, 0.6297]], "relaxed_in": "r²SCAN+rVV10", "starting_structure": "a calculated one from the Alexandria database"}, "values": {"sites": {"Pt": {"Vzz_1e21_V_per_m2": -4.92, "asymmetry": 0.6, "Vzz_axis": "along a"}, "Sb": {"Vzz_1e21_V_per_m2": 23.9, "asymmetry": 0.04, "isotope": "121Sb", "quadrupole_coupling_size_MHz": 314, "highest_NQR_line_MHz": 94.2}, "Te": {"Vzz_1e21_V_per_m2": -14.2, "asymmetry": 0.82}}}, "ground_state": {"method": "r²SCAN+rVV10", "program": "dft", "energy_above_hull_meV_per_atom": 70, "magnetic_order": "none"}, "notes_on_the_results": {"notes": ["By Löwdin's projections in the DFT code, Pt's d orbitals hold 9.01 electrons, and dxy + dx²−y² − (dxz + dyz)/2 − dz² is −0.01, with z along the axis of Vzz. These counts move charge from anions to cations, so they compare only between sites with like neighbours, and to about 0.03 electron. A positive imbalance makes Vzz more positive, but uneven p orbitals, which aren't counted, often outweigh it.", "The gradient at Pt is what is left of large parts that cancel.", "At Sb and Te, a coarser mesh of k-points may change the gradient by up to a quarter, or by 0.04 × 10²¹ V/m² where it is small.", "Where the asymmetry is near 1, Vzz's sign and axis say little.", "The remaining notes are on the crystal's structure and ground state.", "Another structure of this formula, one from the Materials Project in space group P2_13, lies 21 meV per atom below the crystal."]}, "run_times": {"this_property": ["r²SCAN+rVV10 single point with electric field gradients (6 atoms, 2,700 k-points): 2.3 min on 4 vCPUs (Intel Xeon).", "r²SCAN+rVV10 single point with electric field gradients on a coarser k-mesh as a check (6 atoms, 1,232 k-points): 73 s on 4 vCPUs (Intel Xeon).", "r²SCAN+rVV10 single point (6 atoms, 588 k-points): 28 s on 4 vCPUs (AMD EPYC).", "Together these used 16 vCPU-minutes."]}}